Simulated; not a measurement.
{"title": "Electromigration: the electrons' wind on dissolved Sb as it jumps into a vacancy of Au", "method": "Plane-wave PAW DFT, at 570 eV with a Fermi–Dirac smearing of 0.1 eV and no spin–orbit coupling, in a cell of 64 sites at the cold lattice. r²SCAN relaxed this named jump's ends, from shaken starts, and its path, by a nudged elastic band of five images, and searched its start and top for lower electronic states. Other routes through the crystal weren't searched here. On a spline through that band, and with no further relaxation, 9 images (half of them by symmetry) gave self-consistent Hamiltonians on 4×4×4 k-points, which the program projected on s, p and d orbitals on 2×2×2. The highest energy is that of a parabola through the top three. The wind is from our own script, and not from that program. It sets each Hamiltonian into the infinite crystal, solves for the scattered waves at the Fermi level (broadened by 0.06 eV) to all orders, fills them as a current would with one relaxation time for all, and sums their work on the atom and its yielding neighbours. Between images it interpolates the Hamiltonians by a cubic, and takes more points of that wherever the force peaks. PBEsol, RPBE and LAK take the same path, scaled to each one's own volume of the crystal, and start from the same spin state. This is a jump in the bulk, whereas atoms in a thin line mostly move along its boundaries and faces. LAK's energies aren't given.", "our tests": "From cells of 64 sites to ones of 108 or 125, r²SCAN's K changed by 1 to 11% for the own atoms of Al, Cu and Mo, by 9 µΩ·cm (over half of a value near zero) for Rh's, and by 40% for Ni in NiAl. From about 100 sites to twice as many, it changed by 7% for that jump and by 4% for one of Al in CuAl2. Twice as many images changed it by 2% or less for Mn in Cu and Nb in Al3Nb, by 3 and 12 µΩ·cm (17% and nearly all, of values near zero) for Ir in IrAl and Rh in RhSi, and by 6 to 48% for Co in Cu, Rh, Ir, W and Co2Si, whose electronic state seems to switch on the way. A band of 11 images changed it by at most 5% in five crooked jumps, and twice the broadening raised Mo's by 11%. On unrelaxed jumps in PBEsol, a rough second route through the program's own linear response gave the force at the top within about 15% in Cu and Al and 35% in Mo. The single relaxation time is untested, and matters most where electrons and holes nearly cancel.", "lab check": "This method missed its lab check. Against 14 firmly measured effective charges times resistivities, nearly all in noble or simple metals, the main method had the wrong sign in 1 (sodium, whose cold cell distorted), and erred by a factor of 1.7 on average, with a wrong sign counted as tenfold. Against 14 less certain ones it had the wrong sign in 4, and the factor was 3.3. In transition metals its sign was wrong in 3 of 4. Most measurements include the direct force, and laboratories differ severalfold. We found none for Ru, Mo, Rh, Ir, W or a compound.", "host": {"formula": "Au", "structure": "fcc", "space group": "Fm-3m (225)", "a, b and c in r²SCAN, Å": [4.124, 4.124, 4.124]}, "jump": {"sites": "from the Au site to another", "length, Å": 2.92, "in units of a, b and c": [0.0, 0.5, 0.5]}, "result": {"about": "K is the current's work over the whole jump, divided by the jump's length, the charge e and the current density. It's negative where the atom is pushed along the electrons' flow, towards the anode, and K over the metal's resistivity is the wind's part of this jump's effective charge Z*. The field's direct force isn't in it. An element's measured Z* combines all the jumps that carry it through the crystal, and a solute's also has the flow of vacancies around it.", "the wind's coefficient K, in µΩ·cm, for a current along the jump": {"r²SCAN": -492, "PBEsol": -447, "RPBE": -527, "LAK": -602}, "K with the Fermi level 0.05 eV lower and higher, in r²SCAN": [-491, -492], "direction": "As calculated, with the current along the jump, the wind pushes it along the electrons' flow in each method, and their range is 30% of their mean.", "the size of its mean force at 10 MA/cm², in r²SCAN, eV/µm": 0.49, "the highest energy over the start, with no current, eV": {"r²SCAN": 0.47, "PBEsol": 0.52, "RPBE": 0.48}, "rates": {"about": "The common logarithm of (kT/h) exp(−E/kT), per second, for this jump once the vacancy is there, with the highest energy as E. The prefactor is assumed, so it may be a power of ten or two off. In our tests, larger cells changed such barriers by up to 7%, or by up to about 2.5 powers of ten at 105 °C.", "105 °C": {"r²SCAN": 6.6, "PBEsol": 6.0, "RPBE": 6.5}, "400 °C": {"r²SCAN": 9.6, "PBEsol": 9.3, "RPBE": 9.6}}}, "along the path, in r²SCAN": {"the atom's progress along the jump at each image, Å": [0.19, 0.46, 0.77, 1.11, 1.46, 1.8, 2.15, 2.46, 2.73], "energy at each image, eV": [0.0, 0.06, 0.2, 0.38, 0.47, 0.38, 0.2, 0.06, 0.0], "K in each stretch between images, µΩ·cm": [-488, -522, -583, -646, -646, -582, -525, -487], "its nearest atoms in r²SCAN, Å": {"at the start": ["2 Au at 2.84", "2 Au at 2.85", "2 Au at 2.96", "1 Au at 3.04", "4 Au at 3.05"], "at the top": ["2 Au at 2.71", "2 Au at 2.72", "2 Au at 3.18", "2 Au at 3.20"]}, "the whole defect's resistivity, µΩ·cm per at.%": {"by our script, with Ziman's formula, along the jump": {"at the start": 8.6, "at the middle image": 10.8}, "at the start, as a mean over directions": {"by that formula": 8.01, "by the program's own solver, in r²SCAN": 7.65}}}, "series": ["The electrons' wind on dissolved Sb in conductors for wiring", "The electrons' wind on atoms that jump 2.92 Å into a vacancy of Au"], "structures, in r²SCAN": {"crystal": {"primitive vectors, Å": [[0.0, 2.0622, 2.0622], [2.0622, 0.0, 2.0622], [2.0622, 2.0622, 0.0]], "atoms, Å": ["Au 0 0 0"], "supercell, in primitive vectors": [[4, 0, 0], [0, 4, 0], [0, 0, 4]]}, "the jump's two sites, Å": [[0.0, 0.0, 0.0], [0.0, 2.0622, 2.0622]], "the atom and its nearest at the start, from its first site": ["Sb -0.005 0.134 0.134", "Au -2.054 0.046 2.1", "Au -2.057 2.099 0.039", "Au 2.058 2.098 0.038", "Au 2.062 0.038 2.098", "Au -0.001 -2.086 2.094", "Au 0.001 2.093 -2.087", "Au -0.001 -2.019 -2.017", "Au 2.086 -2.079 0.009", "Au -2.093 -2.084 0.009", "Au -2.092 0.008 -2.086", "Au 2.09 0.005 -2.079", "Au 0.004 0.038 4.093", "Au 0.005 4.093 0.036", "Au -4.128 0.004 -0.004", "Au 4.128 -0.001 0.006", "Au -0.002 0.004 -4.124", "Au -0.005 -4.125 0.006"], "the atom and its nearest at the top, from its first site": ["Sb 0.001 1.024 1.038", "Au -2.24 -0.055 2.124", "Au 2.242 -0.058 2.12", "Au 2.231 2.116 -0.06", "Au -2.233 2.117 -0.055", "Au -0.004 -1.999 2.021", "Au 0.003 0.046 4.064", "Au 0.004 4.065 0.037", "Au -0.003 2.021 -2.005", "Au 2.031 -2.008 0.012", "Au -2.029 4.068 2.05", "Au -2.035 2.054 4.074", "Au -2.041 -2.013 0.01", "Au 2.041 2.054 4.076", "Au 2.032 0.008 -2.011", "Au 2.038 4.073 2.052", "Au -2.038 0.009 -2.012", "Au 0.003 4.052 4.053", "Au -0.003 -1.991 -1.99"]}, "run_times": ["r²SCAN relaxation of the perfect crystal (1 atoms): 6 s on 8 vCPUs (AMD EPYC).", "r²SCAN relaxations and nudged elastic band in the DFT code (63 atoms): 1,755 s on 16 vCPUs (AMD EPYC).", "r²SCAN single points along a jump, with their models in local orbitals, in the DFT code (63 atoms): 879 s on 16 vCPUs (Intel Xeon 6975P-C).", "PBEsol stresses of the perfect crystal, for its volume, in the DFT code (1 atoms): 8 s on 8 vCPUs (AMD EPYC).", "PBEsol single points along a jump, with their models in local orbitals, in the DFT code (63 atoms): 632 s on 16 vCPUs (Intel Xeon).", "RPBE stresses of the perfect crystal, for its volume, in the DFT code (1 atoms): 7 s on 8 vCPUs (AMD EPYC).", "RPBE single points along a jump, with their models in local orbitals, in the DFT code (63 atoms): 637 s on 16 vCPUs (Intel Xeon).", "LAK stresses of the perfect crystal, for its volume, in the DFT code (1 atoms): 8 s on 8 vCPUs (AMD EPYC).", "LAK single points along a jump, with their models in local orbitals, in the DFT code (63 atoms): 1,698 s on 16 vCPUs (Intel Xeon).", "r²SCAN residual resistivity in the DFT code (63 atoms): 84 s on 16 vCPUs (AMD EPYC)."]}